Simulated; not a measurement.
{"formula": "LaNiSb", "space_group": "P-6m2", "property": "plasma frequency and Fermi velocity", "method": {"name": "r²SCAN", "program": "The DFT code and BoltzTraP2 26.3.1", "known_error": "In our tests on 28 metals, its plasma frequencies missed the measured ones by 13% in the median and were mostly too high, most of all in the magnets Fe and FeSn, at 1.7 and 2.6 times the measured."}, "notes": ["BoltzTraP2 interpolated the bands from 216 irreducible k-points. The sums over the Fermi surface are at 300 K, without spin–orbit coupling. The plasma frequency is Drude's, unscreened. All electrons are taken to have one mean free path λ, which isn't calculated. Correlations that make electrons heavier are left out."], "caution": "The crystal's structure or ground state is in some doubt; see the notes after the results.", "structure": {"cell": {"a": 4.386, "c": 4.303}, "sites": [["La", "1a", 0, 0, 0], ["Ni", "1d", "1/3", "2/3", 0.5], ["Sb", "1f", "2/3", "1/3", 0.5]], "relaxed_in": "r²SCAN", "starting_structure": "a guess, made by putting other elements into another crystal's structure, and relaxing or resizing it with learned potentials"}, "values": {"plasma_frequency_eV": 2.35, "rms_fermi_velocity_1e5_m_per_s": 2.93, "resistivity_times_mean_free_path_1e-16_ohm_m2": 31.6, "lowest_plasma_frequency_eV": 2.03, "highest_plasma_frequency_eV": 2.5, "resistivity_times_mean_free_path_along_best_axis_1e-16_ohm_m2": 26.7, "resistivity_times_mean_free_path_along_worst_axis_1e-16_ohm_m2": 34.7}, "ground_state": {"method": "r²SCAN", "program": "dft", "energy_above_hull_meV_per_atom": 69, "magnetic_order": "none"}, "notes_on_the_results": {"notes": ["The plasma frequency is 2.50 eV in the ab plane and 2.03 along c, with a root mean square of 2.35. On their own k-mesh, these sums have 0.59 states per eV and atom at the Fermi level.", "The resistivity times λ is 34.7 × 10⁻¹⁶ Ω m² in the ab plane and 26.7 along c, with a harmonic mean of 31.6.", "The remaining notes are on the crystal's structure and ground state.", "Another structure of this formula, one from the Materials Project in space group P6_3/mmc, lies 15 meV per atom below the crystal."]}, "run_times": {"this_property": ["r²SCAN single point with band energies, 3 runs (3 atoms, 9×9×9 k-mesh): from 12 s (bands at 96 k-points) to 22 s (bands at 320 k-points) on 4 vCPUs (Intel Xeon), summing to 48 s.", "BoltzTraP2, band interpolation and Boltzmann transport, 2 runs (3 atoms, 3 bands): 3 s (96 irreducible k-points) and 3 s (216 irreducible k-points) on 4 vCPUs (AMD EPYC).", "Together these used 3.6 vCPU-minutes."]}}